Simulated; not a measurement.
{"formula": "K2ZnSn2Se6", "space_group": "P4/ncc", "property": "refractive index and optical absorption", "method": {"name": "r²SCAN+rVV10 by independent particles, moved to HSE06's gap, without excitons, local fields, phonons or spin–orbit coupling", "program": "dft", "known_error": "In our tests on 54 crystals with direct gaps over 1.2 eV, it missed the refractive index measured below the gap by 3% on average, while Abbe numbers were about a quarter too high, and absorption near the edge was often only half the measured."}, "notes": ["The onsets share the error of HSE06's gap. In our tests on 150 semiconductors to which it gave 1 to 4 eV, HSE06 missed the measured gap by 0.3 eV on average, and was up to about 1 eV too narrow in ionic ones.", "The remaining notes are on the crystal's structure and ground state.", "The gap in r²SCAN+rVV10 is typically 20 to 30% too narrow, by our tests."], "caution": "Some of these results are doubtful; see the notes after them.", "structure": {"origin_choice": 2, "cell": {"a": 8.144, "c": 19.582}, "sites": [["K", "4c", 0.25, 0.25, 0.0242], ["K", "4c", 0.25, 0.25, 0.324], ["Zn", "4b", 0.75, 0.25, 0], ["Sn", "8e", 0.75, 0.25, 0.1613], ["Se", "8f", 0.0838, 0.9162, 0.25], ["Se", "16g", 0.0701, 0.5924, 0.0806]], "relaxed_in": "r²SCAN+rVV10", "starting_structure": "a measured one from the Crystallography Open Database"}, "values": {"refractive_index_at_long_wavelengths": 2.37, "electronic_permittivity": 5.6, "refractive_index_at_589_nm": 2.56, "refractive_index_at_589_nm_by_polarisation": {"across c": 2.45, "along c": 2.78}, "birefringence_at_long_wavelengths": 0.266, "birefringence_at_589_nm": 0.332, "abbe_number": null, "onset_of_direct_absorption_at_1_per_μm_eV": 2.7, "onset_above_band_gap_eV": 0.21, "onset_of_direct_absorption_at_10_per_μm_eV": 3.1, "direct_absorption_at_589_nm_per_μm": 0, "efficiency_of_an_ideal_solar_cell_0.5_μm_thick_by_direct_absorption_percent": 8.2}, "ground_state": {"method": "r²SCAN+rVV10", "program": "dft", "energy_above_hull_meV_per_atom": 0, "magnetic_order": "none"}, "notes_on_the_results": {"notes": ["Every transition is moved up by 0.61 eV, which makes the least direct gap 2.54 eV, as in HSE06. The band gap in HSE06 is 2.48 eV, and without phonons nothing is absorbed between the two.", "The transition across r²SCAN+rVV10's least direct gap, at Γ, is forbidden or nearly so: its Kane energy 2|p|²/m is under 0.01 eV. The first transition at that point whose mean Kane energy is 1 eV or more lies 0.14 eV higher.", "Some polarisation reaches 1 per μm at 2.68 eV, and at 2.79 eV all of them do, a spread of 0.11 eV. By axis, it is first reached at 2.68 eV across c and 2.79 eV along c.", "Up to 10 eV, the mean ε₂, smoothed by 0.1 eV, has peaks of 4.8 at 3.7 eV, 6.7 at 5.2 eV, 7.9 at 6.2 eV and 6.9 at 7.8 eV.", "The mean index rises by 0.2210 from 656 to 486 nm, for an Abbe number of 7.1, which doesn't count, since the crystal absorbs at or near those wavelengths.", "Sunlight (AM1.5G) offers 6.4 mA/cm² above the band gap of 2.48 eV, of which a film 500 nm thick on a mirror, with no reflection at its front, absorbs 4.1 by direct transitions. With only the radiative loss of a perfect absorber with that gap, a film's efficiency would be 8.2%.", "Spin–orbit coupling, which is left out, narrows the least direct gap by 0.12 eV, and may move the onsets by as much."]}, "run_times": {"this_property": ["HSE06 single point with band energies (44 atoms, 4 k-points, bands at 5 k-points): 2.2 min on 32 vCPUs (Intel Xeon).", "r²SCAN+rVV10 single point with independent-particle optics, 2 runs (44 atoms, 16 k-points): 44 s (1 k-point for the optics, 81 empty bands) and 30 min (227 empty bands, k·p interpolation between the k-points) on 16 vCPUs.", "Together these used 9.5 vCPU-hours."]}}